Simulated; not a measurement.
{"formula": "Sr4GeP4", "space_group": "P4_2/nmc", "property": "Bader charges", "method": {"name": "r²SCAN+rVV10, with Bader's analysis of the density", "program": "our DFT code", "known_error": "In our tests on over 100 crystals, our DFT code's and VASP's mean charges of an element differed by 0.01 e in the median, and by about 0.3 e at most, in perchlorates, where our DFT code's match a calculation with all the electrons."}, "notes": ["A Bader charge is not an oxidation state: in a salt it's usually smaller, and in an alloy it also counts how the atoms share the space.", "Our own script averages the atoms' charges, and gives any maximum of the density on a bond between two like atoms of a non-metal or metalloid to those atoms."], "caution": "The crystal's structure or ground state is in some doubt; see the notes after the results.", "values": {"mean_charges_e": {"Sr": 1.44, "Ge": 0.5, "P": -1.56}, "mean_basin_volumes_Å3": {"Sr": 20.1, "Ge": 15.2, "P": 37.0}}, "structure": {"origin_choice": 2, "cell": {"a": 8.714, "c": 6.407}, "sites": [["Sr", "8g", 0.25, 0.0186, 0.5679], ["Ge", "2a", 0.75, 0.25, 0.75], ["P", "8g", 0.25, 0.5235, 0.0468]], "relaxed_in": "r²SCAN+rVV10", "starting_structure": "a calculated one from the Alexandria database"}, "ground_state": {"method": "r²SCAN+rVV10", "program": "our DFT code", "energy_above_hull_meV_per_atom": 31, "magnetic_order": "none"}, "notes_on_the_results": {"notes": ["The remaining notes are on the crystal's structure and ground state.", "The crystal lies 31 meV per atom above another structure of this formula, one from the Materials Project in space group P-43n.", "At its size, the gap in r²SCAN+rVV10 is typically 20 to 40% too narrow, by our tests, and can be under half the real one."]}, "run_times": {"this_property": ["Our DFT code, r²SCAN+rVV10 single point with Bader charges (18 atoms, 72 k-points): 28 s on 4 vCPUs (AMD EPYC)."]}}